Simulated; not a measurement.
{"formula": "Nb2Se", "space_group": "C2/m", "property": "lattice thermal conductivity", "of": {"temperature_K": 300}, "method": {"name": "the phonons' Boltzmann equation with three-phonon, four-phonon and isotope scattering but none by electrons, and wave-like tunnelling between branches, on forces from r²SCAN", "program": "The DFT code, phono3py 4.13 and FourPhonon 1.3, with our own scripts for the force constants", "known_error": "In our test on six metals, against the lattice's part in published calculations that have the electrons' scattering, three came within 15% and three were about 2 to 4 times too high, and four carbides and nitrides that we checked for their high values were 4 to 9 times too high."}, "notes": ["The conductivity is a mean over directions, for the perfect lattice as it is at 0 K, whether or not that survives to this temperature.", "The force constants were fitted to the forces in 118 randomly displaced supercells, without the long-range forces of Born charges, which need a gap.", "In r²SCAN the crystal has no gap, or one of under 0.1 eV. Heat that electrons carry, which is most of a good metal's, is left out, and so is their scattering of phonons. In our test, InAs, InSb and black phosphorus, whose calculated gaps are under 0.1 eV, came within 13% of their measured conductivities. Cu, TiC and θ-TaN came within 15% of the lattice's part in published calculations that have that scattering, but W was 4 times as high. Al was about 2 to 3.5 times as high as published even without it. TiN, HfN, TaC and NbC, which were checked for their high values, were 4 to 9 times as high as published lattice parts.", "The strongest bonds set the cubic forces' share, which says little of a loosely held atom.", "The carriers' medians are weighted by the heat that each mode carries, and that of the free path needn't be the product of the other two. These medians follow whichever modes still carry the heat, so more scattering can raise them.", "The carriers' speed along a direction is only its part that way, and the figures that name no direction are of the mean.", "Branches are counted from the lowest at each wavevector.", "The phonons' mesh has 510 wavevectors, and a listed mode's share of the heat is that of all its equivalent wavevectors together. The modes nearest Γ also stand for the longer waves that the mesh misses, so their shares, and those of the lowest frequencies, depend on the mesh.", "Tunnelling between branches is in the conductivity, and is left out of the shares of the heat and of the medians. Tunnelling isn't calculated again for any figure in grains, with one isotope or without four-phonon scattering.", "The grains' walls are taken to scatter every phonon.", "The heat capacity and the diffusivity too are the vibrations' alone.", "The supercells' electrons are smeared by 0.2 eV, which weakens any anomaly that comes from the Fermi surface.", "Wavevectors q are in the reciprocal axes of the conventional cell."], "structure": {"cell": {"a": 14.044, "b": 3.434, "c": 9.35, "beta": 92.42}, "sites": [["Nb", "4i", 0.0849, 0, 0.3978], ["Nb", "4i", 0.2172, 0, 0.1221], ["Nb", "4i", 0.2565, 0, 0.6229], ["Nb", "4i", 0.4141, 0, 0.3546], ["Se", "4i", 0.1401, 0, 0.8594], ["Se", "4i", 0.4235, 0, 0.8148]], "relaxed_in": "r²SCAN", "starting_structure": "a measured one from the Crystallography Open Database"}, "values": {"conductivity_W_per_m_K": 7.0, "conductivity_by_axis_W_per_m_K": {"a": 4.9, "b": 11, "c": 5.0}, "principal_conductivities_W_per_m_K": [4.6, 5.3, 11], "isotopically_pure_conductivity_W_per_m_K": 7.2, "conductivity_in_100_nm_grains_W_per_m_K": 4.9, "lattice_thermal_diffusivity_mm2_per_s": 3.4, "isochoric_heat_capacity_MJ_per_m3_K": 2.08, "heat_carriers": {"median_free_path_nm": 28, "median_speed_km_per_s": 2.5, "median_lifetime_ps": 11, "percent_of_heat_capacity_that_carries_half_the_heat": 2.2}, "heat_carriers_along_the_best_direction": {"median_speed_km_per_s": 1.9, "median_lifetime_ps": 10, "percent_of_heat_capacity_that_carries_half_the_heat": 2.6}, "heat_carriers_along_the_worst_direction": {"median_speed_km_per_s": 1.7, "median_lifetime_ps": 15, "percent_of_heat_capacity_that_carries_half_the_heat": 0.69}, "frequency_below_which_heat_is_carried_cm-1": {"50%": 70, "90%": 150}, "percent_of_heat_by_frequency_cm-1": {"0 to 20": 4, "20 to 40": 19, "40 to 60": 19, "60 to 80": 16, "80 to 100": 13, "100 to 120": 10, "120 to 140": 7, "140 to 160": 5, "160 to 180": 4, "over 180": 4}, "percent_of_heat_by_branch": {"1": 19, "2": 23, "3": 21, "4": 7, "5": 6, "6": 3, "7 to 36": 21}, "modes_that_carry_the_most_heat": [{"branch": 3, "at": "q = (0, 1/17, 0)", "equivalent_wavevectors": 2, "frequency_cm-1": 31, "speed_km_per_s": 5.4, "lifetime_ps": 56, "percent_of_heat": 2.4}, {"branch": 3, "at": "q = (0, 0, 1/5)", "equivalent_wavevectors": 2, "frequency_cm-1": 37, "speed_km_per_s": 5.0, "lifetime_ps": 42, "percent_of_heat": 2.1}, {"branch": 3, "at": "q = (0, 1/17, 1/5)", "equivalent_wavevectors": 4, "frequency_cm-1": 47, "speed_km_per_s": 4.9, "lifetime_ps": 26, "percent_of_heat": 2.0}, {"branch": 3, "at": "q = (1/3, 1/17, 0)", "equivalent_wavevectors": 4, "frequency_cm-1": 49, "speed_km_per_s": 4.7, "lifetime_ps": 23, "percent_of_heat": 1.9}, {"branch": 3, "at": "q = (1/3, 0, 0)", "equivalent_wavevectors": 2, "frequency_cm-1": 39, "speed_km_per_s": 4.8, "lifetime_ps": 32, "percent_of_heat": 1.7}, {"branch": 2, "at": "q = (0, 1/17, 1/5)", "equivalent_wavevectors": 4, "frequency_cm-1": 27, "speed_km_per_s": 2.9, "lifetime_ps": 54, "percent_of_heat": 1.5}, {"branch": 2, "at": "q = (0, 0, 1/5)", "equivalent_wavevectors": 2, "frequency_cm-1": 21, "speed_km_per_s": 2.8, "lifetime_ps": 90, "percent_of_heat": 1.5}, {"branch": 2, "at": "q = (0, 1/17, 0)", "equivalent_wavevectors": 2, "frequency_cm-1": 17, "speed_km_per_s": 3.0, "lifetime_ps": 93, "percent_of_heat": 1.3}], "heat_capacity_weighted_anharmonic_linewidth_percent_of_frequency": 0.52, "cubic_forces_at_classical_thermal_displacements_percent_of_harmonic": 16, "four_phonon_percent_of_heat_carrying_phonons_scattering": 5, "tunnelling_percent_of_conductivity": 2}, "ground_state": {"method": "r²SCAN", "program": "dft", "energy_above_hull_meV_per_atom": 0, "magnetic_order": "none"}, "notes_on_the_results": {"notes": ["The direction of the lowest principal value lies 40° from the normal to b and c.", "The conductivity would be 6% higher without four-phonon scattering, and 3% lower in the relaxation-time approximation.", "Our own correction for the longest sound waves, which phono3py's mesh samples poorly, gives 10% of the conductivity.", "A separate calculation of its harmonic spectrum, by frozen waves, found no imaginary mode at its own wavevectors."]}, "run_times": {"this_property": ["Drawing of randomly displaced supercells: 2 s on 4 vCPUs (AMD EPYC).", "r²SCAN single point, 122 runs: from 20 s (36 atoms, 28 k-points) to 82 s (60 atoms, 40 k-points) on 16 vCPUs, summing to 86 min.", "phono3py and FourPhonon, phonon Boltzmann transport with three-phonon scattering and randomly sampled four-phonon processes, after a fit of force constants to given forces (12 atoms, 510 three-phonon q-points): 3.9 min on 16 vCPUs (AMD EPYC).", "Together these used 24 vCPU-hours."]}}